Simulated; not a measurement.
{"formula": "RbZn(HSeO3)2Br", "space_group": "P2/c", "property": "effective masses", "method": {"name": "r²SCAN without spin–orbit coupling or phonons, as the bare bands' conductivity masses, averaged over each edge's carriers at 300 K", "program": "The DFT code and BoltzTraP2 26.3.1", "known_error": "In our tests against HSE06 with spin–orbit coupling, r²SCAN's mean masses were 8% off for the electrons of 12 semiconductors and 13% off for the holes of nine, which were mostly too light."}, "notes": ["A carrier's mass is the harmonic mean over directions.", "The distance to the next band is the least at one k-point, among the states within 0.1 eV of the edge.", "Coordinates of k are in the reciprocal axes of the conventional cell.", "The remaining notes are on the crystal's structure and ground state.", "The gap in r²SCAN is typically 20 to 30% too narrow, by our tests."], "structure": {"cell": {"a": 6.489, "b": 6.264, "c": 10.732, "beta": 103.35}, "sites": [["Rb", "2e", 0, 0.167, 0.25], ["Zn", "2f", 0.5, 0.5521, 0.25], ["H", "4g", 0.0667, 0.3421, 0.59], ["Se", "4g", 0.295, 0.3157, 0.9869], ["Br", "2f", 0.5, 0.9436, 0.25], ["O", "4g", 0.035, 0.2203, 0.9239], ["O", "4g", 0.2464, 0.4534, 0.1145], ["O", "4g", 0.3133, 0.4879, 0.3827]], "relaxed_in": "r²SCAN", "starting_structure": "a calculated one from the Materials Project"}, "values": {"electron_mass_mₑ": 1.4, "electron_masses_by_direction_mₑ": {"normal to the bc plane": 1.1, "along b": 1.4, "along c": 1.7}, "electron_density_of_states_mass_mₑ": 1.3, "effective_density_of_conduction_states_at_300_K_per_cm3": 3.7e+19, "conduction_bottom_at": "Γ", "distance_to_the_next_conduction_band_eV": 0.04, "hole_mass_mₑ": 2.9, "hole_masses_by_direction_mₑ": {"at 3° from c": 2.2, "at 3° from the normal to the bc plane": 2.8, "along b": 4.9}, "hole_density_of_states_mass_mₑ": 3.3, "effective_density_of_valence_states_at_300_K_per_cm3": 1.5e+20, "valence_top_at": "zone-boundary point k = (0, 0.5, 0)", "distance_to_the_next_valence_band_eV": 0.09}, "ground_state": {"method": "r²SCAN", "program": "dft", "energy_above_hull_meV_per_atom": 0, "magnetic_order": "none"}, "run_times": {"this_property": ["r²SCAN single point with band energies, 6 runs (26 atoms, 24 k-points): from 9 s (bands at 12 k-points) to 36 s (bands at 320 k-points) on 16 vCPUs (AMD EPYC), summing to 2.7 min.", "BoltzTraP2, band interpolation and Boltzmann transport (26 atoms, 8 bands, 550 irreducible k-points): 13 s on 4 vCPUs (AMD EPYC).", "Together these used 44 vCPU-minutes."]}}